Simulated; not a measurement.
{"formula": "Li3GaSiO5", "space_group": "Pna2_1", "property": "lattice thermal conductivity", "of": {"temperature_K": 600}, "method": {"name": "the phonons' Boltzmann equation with three-phonon, four-phonon and isotope scattering, and wave-like tunnelling between branches, on forces from r²SCAN", "program": "The DFT code, phono3py 4.13 and FourPhonon 1.3, with our own scripts for the force constants", "known_error": "In our test of r²SCAN near 300 K on 44 crystals that are bonded in three dimensions, it lay typically 13% above single crystals' measured values and 50% above polycrystals', and one in ten was off by a factor of 2."}, "notes": ["The crystal is taken as perfectly ordered, and any mixing of its elements on one kind of site, as in a solid solution, would usually lower the conductivity, and greatly if their masses differ widely.", "The conductivity is a mean over directions, for the perfect lattice as it is at 0 K, whether or not that survives to this temperature.", "The force constants were fitted to the forces in 70 randomly displaced supercells, with Born charges found by perturbation theory with r²SCAN.", "The strongest bonds set the cubic forces' share, which says little of a loosely held atom.", "The carriers' medians are weighted by the heat that each mode carries, and that of the free path needn't be the product of the other two. These medians follow whichever modes still carry the heat, so more scattering can raise them.", "Branches are counted from the lowest at each wavevector.", "The phonons' mesh has 105 wavevectors, and a listed mode's share of the heat is that of all its equivalent wavevectors together. The modes nearest Γ also stand for the longer waves that the mesh misses, so their shares, and those of the lowest frequencies, depend on the mesh.", "Tunnelling between branches is in the conductivity, and is left out of the shares of the heat and of the medians.", "An element's sites are numbered in the order in which the structure lists them.", "Wavevectors q are in the reciprocal axes of the conventional cell.", "The remaining notes are on the crystal's structure and ground state.", "The gap in r²SCAN is typically 20 to 30% too narrow, by our tests."], "structure": {"cell": {"a": 5.376, "b": 15.544, "c": 4.846}, "sites": [["Li", "4a", 0.1647, 0.0053, 0], ["Li", "4a", 0.167, 0.593, 0.0032], ["Li", "4a", 0.1776, 0.1952, 0.0035], ["Ga", "4a", 0.1684, 0.8009, 0.0049], ["Si", "4a", 0.1665, 0.4024, 0.9997], ["O", "4a", 0.119, 0.6015, 0.4017], ["O", "4a", 0.1597, 0.2034, 0.4076], ["O", "4a", 0.1821, 0.3949, 0.3427], ["O", "4a", 0.1838, 0.9859, 0.3994], ["O", "4a", 0.1867, 0.8132, 0.3876]], "relaxed_in": "r²SCAN", "starting_structure": "a calculated one from the Materials Project"}, "values": {"conductivity_W_per_m_K": 5.3, "conductivity_by_axis_W_per_m_K": {"a": 5.0, "b": 3.9, "c": 6.9}, "isotopically_pure_conductivity_W_per_m_K": 5.3, "conductivity_in_100_nm_grains_W_per_m_K": 4.0, "conductivity_by_axis_within_one_100_nm_grain_W_per_m_K": {"a": 3.9, "b": 2.8, "c": 5.2}, "frequency_below_which_heat_is_carried_in_100_nm_grains_cm-1": {"50%": 85, "90%": 219}, "percent_of_heat_by_the_lowest_three_branches_in_100_nm_grains": 55, "lattice_thermal_diffusivity_mm2_per_s": 1.4, "isochoric_heat_capacity_MJ_per_m3_K": 3.64, "heat_carriers": {"median_free_path_nm": 31, "median_speed_km_per_s": 3.6, "median_lifetime_ps": 8.1, "percent_of_heat_capacity_that_carries_half_the_heat": 0.62}, "frequency_below_which_heat_is_carried_cm-1": {"50%": 74, "90%": 181}, "percent_of_heat_by_frequency_cm-1": {"0 to 50": 25, "50 to 100": 46, "100 to 150": 16, "150 to 200": 4, "200 to 250": 3, "250 to 300": 1, "over 300": 4}, "percent_of_heat_by_branch": {"1": 28, "2": 25, "3": 10, "4": 8, "5": 7, "6": 4, "7 to 120": 17}, "modes_that_carry_the_most_heat": [{"branch": 1, "at": "q = (0, 0, 1/7)", "equivalent_wavevectors": 2, "frequency_cm-1": 38, "speed_km_per_s": 3.8, "lifetime_ps": 35, "percent_of_heat": 4.0}, {"branch": 1, "at": "q = (0, 1/3, 1/7)", "equivalent_wavevectors": 4, "frequency_cm-1": 47, "speed_km_per_s": 3.8, "lifetime_ps": 21, "percent_of_heat": 3.8}, {"branch": 1, "at": "q = (0, 1/3, 0)", "equivalent_wavevectors": 2, "frequency_cm-1": 28, "speed_km_per_s": 3.8, "lifetime_ps": 48, "percent_of_heat": 3.7}, {"branch": 2, "at": "q = (0, 1/3, 0)", "equivalent_wavevectors": 2, "frequency_cm-1": 31, "speed_km_per_s": 4.2, "lifetime_ps": 39, "percent_of_heat": 3.7}, {"branch": 2, "at": "q = (0, 0, 1/7)", "equivalent_wavevectors": 2, "frequency_cm-1": 40, "speed_km_per_s": 3.9, "lifetime_ps": 30, "percent_of_heat": 3.6}, {"branch": 2, "at": "q = (1/5, 1/3, 1/7)", "equivalent_wavevectors": 8, "frequency_cm-1": 69, "speed_km_per_s": 3.7, "lifetime_ps": 9.7, "percent_of_heat": 3.5}, {"branch": 1, "at": "q = (1/5, 1/3, 1/7)", "equivalent_wavevectors": 8, "frequency_cm-1": 66, "speed_km_per_s": 3.6, "lifetime_ps": 8.5, "percent_of_heat": 3.0}, {"branch": 5, "at": "q = (0, 1/3, 1/7)", "equivalent_wavevectors": 4, "frequency_cm-1": 83, "speed_km_per_s": 6.2, "lifetime_ps": 6.0, "percent_of_heat": 3.0}], "heat_capacity_weighted_anharmonic_linewidth_percent_of_frequency": 3.0, "cubic_forces_at_classical_thermal_displacements_percent_of_harmonic": 23, "four_phonon_percent_of_heat_carrying_phonons_scattering": 8, "tunnelling_percent_of_conductivity": 14}, "ground_state": {"method": "r²SCAN", "program": "dft", "energy_above_hull_meV_per_atom": 0, "magnetic_order": "none"}, "notes_on_the_results": {"notes": ["The conductivity would be 8% higher without four-phonon scattering, and unchanged in the relaxation-time approximation.", "Our own correction for the longest sound waves, which phono3py's mesh samples poorly, gives 16% of the conductivity.", "The grains' walls are taken to scatter every phonon. The conductivity in grains includes 0.72 W/(m K) of tunnelling, which was calculated again with the walls' scattering added to the modes' widths. The values by axis within one grain include tunnelling.", "Tunnelling isn't calculated again for the mean values without four-phonon scattering and with one isotope of each element, but is held at 0.71 W/(m K).", "By the fitted force constants, the lowest optical mode at Γ is 71 cm⁻¹, moving the atoms mostly along a, with 56% of its kinetic energy on Ga and 32% on O (12% on O2); and the lowest mode of the waves that double the cell, at q = (0, 1/2, 0), is 41 cm⁻¹, moving the atoms mostly along a, with 39% of its kinetic energy on Ga, 39% on O and 13% on Si. A mode can be low because its atoms are heavy, so these shares needn't show which atom is held most loosely.", "A separate calculation of its harmonic spectrum, by frozen waves, found no imaginary mode at its own wavevectors."]}, "run_times": {"this_property": ["Drawing of randomly displaced supercells: 6 s on 4 vCPUs (AMD EPYC).", "r²SCAN single point, 74 runs: from 6 s (160 atoms, 2 k-points) to 42 s (160 atoms, 4 k-points) on 16 vCPUs, summing to 23 min.", "r²SCAN DFPT permittivity and Born charges with their ground state (40 atoms, 24 k-points, further k-points of its own for the field's response): 27 s on 16 vCPUs (Intel Xeon).", "phono3py and FourPhonon, phonon Boltzmann transport with three-phonon scattering and randomly sampled four-phonon processes, after a fit of force constants to given forces (40 atoms, 105 three-phonon q-points): 16 min on 16 vCPUs (Intel Xeon).", "Together these used 10 vCPU-hours."]}}